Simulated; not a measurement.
{"formula": "BaCrSi4O10", "space_group": "P4/ncc", "property": "magnetic ground state among collinear orders", "method": {"name": "r²SCAN+U (U = 1 eV on Cr)", "program": "dft", "known_error": "On oxides and halides with a U in our tests, it told rightly whether a magnet has a net moment or is an antiferromagnet in 158 of 184, missed measured ordered moments by 0.3 μB on average, and gave an order to 10 of 11 that really have none. Its competing phases and elements may have used one too. Put on one zero, their energies agreed within 0.13 meV per atom in nine of ten, but about one magnetic run in fifty ended in another state."}, "notes": ["The moments are spins alone, and a site's is that within a sphere whose radius is about 0.4 of its atom's shortest bond.", "In our tests on oxides, the gap in r²SCAN with a U missed measured ones by 0.5 eV on average, and was about as often too wide as too narrow."], "caution": "Some of these results are doubtful; see the notes after them.", "structure": {"origin_choice": 2, "cell": {"a": 7.546, "c": 16.19}, "sites": [["Ba", "4b", 0.75, 0.25, 0], ["Cr", "4c", 0.25, 0.25, 0.0924], ["Si", "16g", 0.0174, 0.0664, 0.3456], ["O", "8f", 0.5285, 0.4715, 0.25], ["O", "16g", 0.0035, 0.2206, 0.8631], ["O", "16g", 0.0235, 0.1139, 0.0903]], "relaxed_in": "r²SCAN+U (U = 1 eV on Cr)", "starting_structure": "a measured one from the Crystallography Open Database"}, "values": {"magnetic_order": "antiferromagnetic", "kind_of_order_is_decided_in_this_method": false, "net_moment_μB_per_formula_unit": 0.0, "site_moments_μB": {"Cr": [3.01, -3.01]}, "list_of_orders": [{"order": "the ground state's order (spins opposed in all of the Cr–Cr pairs at 6.12 Å and all at 7.38 Å)", "energy_meV_per_magnetic_atom": -0.3}, {"order": "spins opposed in none of the Cr–Cr pairs at 6.12 Å and all at 7.38 Å", "energy_meV_per_magnetic_atom": -0.2}, {"order": "spins opposed in all of the Cr–Cr pairs at 6.12 Å and none at 7.38 Å", "energy_meV_per_magnetic_atom": -0.2}, {"order": "spins opposed in half of the Cr–Cr pairs at 6.12 Å and half at 7.38 Å", "energy_meV_per_magnetic_atom": -0.1}, {"order": "parallel spins", "energy_meV_per_magnetic_atom": 0}]}, "ground_state": {"method": "r²SCAN+U", "program": "dft", "energy_above_hull_meV_per_atom": 6}, "notes_on_the_results": {"notes": ["By their coarse meshes of k-points, the list's energies can be several meV off.", "The lowest orders that were compared lie within 1 meV per magnetic atom of each other, so in this method the crystal would order only below about 10 K, if at all, unless other pairs of spins couple more strongly.", "The magnetic order is undecided, since the lowest states are too close to rank with confidence. One of them has a net moment of 4.0 μB per formula unit, and the values are for another. Spins are opposed in all of the Cr–Cr pairs at 6.12 Å and in all at 7.38 Å. The spins form alternating (100) layers, 3.8 Å apart. With its spins parallel, the net moment is 4.00 μB per formula unit, which counts the spin outside the spheres too.", "This is the lowest state found from six collinear starts. The list's distances and energies, per Cr, are from rougher runs with fewer k-points, on the structure relaxed from parallel spins. With the full k-points, and relaxed only where that promised a gain, this state lies 0.3 meV per Cr below parallel spins. Relaxing this order promised next to no gain, so its structure is the one to which the parallel start relaxed. The gap depends on the order: in r²SCAN+U and on the same k-points, another state, with a net moment of 4.0 μB per formula unit, has a gap that is 0.21 eV narrower.", "The electrons with a U may settle in several states, and this is the lowest that a search found in this cell."]}}